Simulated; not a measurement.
{"fragment": "SiH2CH3", "formula": "SiCH5", "covered_by": "CH2CHCH2*, 2 in the cell, or 1.7 a nm²", "face": "NiSi(111)", "about": "Part of a network of reactions for the thermal atomic layer deposition of NiSi on itself. The slab was cut from the crystal at rev-vdW-DF2's lattice (a = 5.156, b = 3.364, c = 5.600 Å), and is 8.2 Å thick, with its lowest 57% of atoms held and Ni and Si outermost. In rev-vdW-DF2 it had the lowest surface energy, by only 1 to 3%, of 39 endings of 9 low-index faces that aren't polar, each in its smallest cell, at chemical potentials midway between those of the film's equilibria with its two neighbouring solids. In rev-vdW-DF2's tests of this slab with Cl, CO and an adatom, a finer k-mesh than the energies' moved an energy of adsorption by up to 0.01 eV (0.8%), a wider cell (where the site was the same) by 0.009 eV (0.7%), and more held layers by 0.03 eV (2.3%), where the percentages are of those energies' mean size.", "method": "Plane-wave PAW DFT in our DFT code. rev-vdW-DF2 made the structures and vibrations, from starts that learned potentials proposed, and r²SCAN+rVV10, optB88-vdW and RPBE are single points on those structures. optB88-vdW is close kin to rev-vdW-DF2, so their agreement shows little. RPBE has no dispersion, so it binds large fragments too weakly, to the slab and to each other. A star marks what is adsorbed. Energies are electronic, with no zero-point energy unless they say so. PET-MAD ran with D3 dispersion. The slab is Ni42Si48, with its lowest 51 atoms held, in a cell of 1.16 nm² by 25 Å, with a dipole correction. Its k-mesh is 2×2 shifted for structures and 3×3 shifted for energies, which are extrapolated from a Gaussian smearing of 0.2 eV. Each energy had a search for lower electronic states. rev-vdW-DF2's also tested for a magnet, and the other methods have spin only where it found one. In a bond or a structure the slab's atoms are marked (s) and the layer's (l), and z is from the slab's highest atom under the layer alone. Atoms count as bonded within 1.22 times the sum of their covalent radii plus 0.1 Å, and hollows of different stacking aren't told apart. Wavenumbers are with the slab held still, so by the reduced mass the stretch of a bond to one of its atoms is too low, by up to about half where that atom is much the lighter. The layer is held still too, so the stretch of a heavy atom's bond to one of its light atoms can be several times too low. The layer's copies are spectators, and whatever the equation names is added to them. Every structure has that same count, which stay whole on the slab but are arranged anew, and its energy is taken against the layer alone, as its own search arranged it, which needn't be the lowest way. What is added can squeeze the spectators into the rest of a small cell, which can cost more than on a wide face at this coverage. Only a metal atom that is added, bare or in a complex, may bond to spectators, and not if one of its ligands is their like. Any other bond to one counts as another species, and so as another step. Whether such a layer would form, or last at a process's temperature, isn't tested here.", "the_layer_alone_in_rev-vdW-DF2": {"copies_by_their_bonds": {"C to 1 Si (×3)": 2}}, "known_errors": ["Against 9 binding energies of H, O and small molecules on Ru, Rh and Ir, derived from measurements, the mean absolute error was 0.33 eV (29% of the mean size) in rev-vdW-DF2, 0.49 (43%) in r²SCAN+rVV10, 0.33 (29%) in optB88-vdW and 0.29 (25%) in RPBE. In rev-vdW-DF2, all of them were too strong. RPBE's error is mostly that of NH₃ and two alkanes, which it binds too weakly or not at all. In rev-vdW-DF2, 7 differences between them of over 0.2 eV (0.61 on average) were 25% off, and 100% had the right sign. So rev-vdW-DF2 missed our pass mark (0.2 eV and 25%, with differences under 50% off and 85% right in sign). Trends between faces are barely tested. No measured case had a halogen, a precursor or a large ligand, or was on Mo or a compound.", "That check is of clean faces. Among spectators only two values were checked, water's binding among O on Ru and CO's barrier to burning among O on Rh (with 0.44 of a layer, against the measured 0.5), and the mean absolute error was 0.18 eV (20% of the mean size) in rev-vdW-DF2, 0.33 (37%) in r²SCAN+rVV10, 0.18 (21%) in optB88-vdW and 0.27 (30%) in RPBE. These are too few for a pass.", "A lower arrangement may exist. A fragment that is no step's reactant has seldom had such a start.", "Of 161 random states and tops on covered faces, a search twice as long from another seed found one lower by over 0.1 eV for 29 (18%), by 1.12 eV at most, and only a higher one for 25. It found one for 1 of the 2 that had none.", "In 14 random cases with no spin in the narrower cells, VASP's r²SCAN+rVV10 gave the saddles' heights over their two ends within 0.008 eV of this program's on average (1.0% of their mean size), and 0.04 eV at worst."], "search": "The learned potential PET-MAD relaxed 62 starts, and then 32 changes to the lowest. Some were set aside, as a spectator broke up (5 starts); it broke up (1 start). Another learned potential relaxed the lowest again. DFT relaxed 5 of the proposed structures.", "reaction": "CH4(g) + SiH4(g) → SiH2CH3* + 1.5 H2(g)", "its_energy_eV": {"covered": {"rev-vdW-DF2": -0.7, "r²SCAN+rVV10": -0.77, "optB88-vdW": -0.75, "RPBE": -0.06, "range": "0.71 eV, 125% of their mean size (0.07 eV without RPBE)", "signs": "agree"}, "clean": {"rev-vdW-DF2": -0.72, "r²SCAN+rVV10": -0.8, "optB88-vdW": -0.75, "RPBE": -0.15}}, "rise_from_the_clean_face_eV": {"rev-vdW-DF2": 0.03, "r²SCAN+rVV10": 0.04, "optB88-vdW": 0.0, "RPBE": 0.09, "range": "0.09 eV, of values near zero (0.04 eV without RPBE)", "signs": "too near zero to tell"}, "in_rev-vdW-DF2": {"bonded": "Si to 1 Si", "bonded_on_the_clean_face": "Si to 1 Si", "bonds_to_the_slab_Å": {"Si5–Si(s)": [2.36]}, "own_bonds_Å": {"C1–H2": 1.1, "C1–H3": 1.1, "C1–H4": 1.1, "C1–Si5": 1.89, "Si5–H6": 1.5, "Si5–H7": 1.5}, "bader_charge_e": 0.04, "bader_charges_e": {"C1": -0.7, "H2": 0.01, "H3": 0.01, "H4": 0.01, "Si5": 2.02, "H6": -0.66, "H7": -0.66}, "work_function_eV": {"the_layer_alone": 4.2, "with_it": 4.17}, "wavenumbers_cm-1": "25 61 102 143 169 280 426 569 646 675 835 855 903 1225 1403 1407 2103 2114 2938 3013 3017", "to_the_nearest_spectators_Å": ["H6–H(l) 2.47", "H3–H(l) 2.51"], "structure_Å": "C1 0.00 0.00 3.27; H2 0.57 -0.89 2.97; H3 0.61 0.89 3.05; H4 -0.17 -0.05 4.36; Si5 -1.64 0.08 2.34; H6 -2.41 1.29 2.79; H7 -2.47 -1.12 2.66; Si(s) -1.21 0.20 0.02; H(l) -2.65 3.54 1.82; H(l) 2.71 0.35 1.78"}, "run_times": ["a search for a fragment's layers with the learned potential PET-MAD (154 atoms): 4,420 s on 16 vCPUs (AMD EPYC).", "anneals by molecular dynamics, and relaxations with a learned potential, and not DFT (106 atoms): 54 s on one shared H100.", "relaxations with a learned potential, and not DFT, 2 runs (106 to 113 atoms): 1 s each on one shared H100.", "rev-vdW-DF2 relaxation of a slab in our DFT code, 8 runs (106 to 113 atoms): 78 to 182 s each on 16 vCPUs (AMD EPYC, Intel Xeon).", "rev-vdW-DF2 single point on a slab in our DFT code, with a search for lower electronic states, 5 runs (106 to 113 atoms): 37 to 631 s each on 16 vCPUs (AMD EPYC, Intel Xeon).", "a search for a fragment's poses with the learned potential PET-MAD (97 atoms): 258 s on 16 vCPUs (AMD EPYC).", "a search for a fragment's poses among spectators with the learned potential PET-MAD (113 atoms): 473 s on 16 vCPUs (Intel Xeon).", "r²SCAN+rVV10 single point on a slab in our DFT code, with a search for lower electronic states, 2 runs (106 to 113 atoms): 218 to 386 s each on 16 vCPUs (Intel Xeon).", "optB88-vdW single point on a slab in our DFT code, with a search for lower electronic states, 2 runs (106 to 113 atoms): 78 to 131 s each on 16 vCPUs (AMD EPYC, Intel Xeon).", "RPBE single point on a slab in our DFT code, with a search for lower electronic states, 2 runs (106 to 113 atoms): 59 to 63 s each on 16 vCPUs (AMD EPYC, Intel Xeon).", "rev-vdW-DF2 force constants of an adsorbate by finite differences in our DFT code, 2 runs (113 atoms): 359 to 460 s each on 16 vCPUs (AMD EPYC, Intel Xeon)."]}